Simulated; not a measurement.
{"formula": "Ag2MnAlS4", "space_group": "I-4", "property": "relaxed structure and formation energy", "method": {"name": "r²SCAN", "program": "dft", "known_error": "On magnetic metals in our tests, it missed measured formation enthalpies by 0.08 eV per atom and volumes by 2% on average. Its competing phases and elements may have used any of our builds. Put on one zero, their energies agreed within 0.13 meV per atom in nine of ten, but about one magnetic run in fifty ended in another state."}, "notes": ["A learned potential took the relaxation's first steps, and DFT finished it. No distortion of lower symmetry was looked for, except any that an order of spins or orbitals brings, so the crystal may be unstable against one.", "The hull is built from a list of measured and predicted phases of these elements, in the same method. Most of those were relaxed by a learned potential and then loosely by DFT, which in a few left the potential's cell as it was.", "In our tests the cohesive energies of 22 transition metals missed by 0.4 eV per atom on average, and a compound carries its elements' errors in proportion.", "The states at the Fermi level are averaged over about 0.1 eV.", "A label such as Ag1 counts that element's sites, in the structure's order.", "Our list of phases has no other structure of this formula, so none was compared.", "Without a U, r²SCAN can turn an insulating sulfide or selenide with moments into a metal, as r²SCAN did GaV₄S₈ in our tests, though most such metals had no gap in HSE06 either.", "r²SCAN can give a metal moments that are too large, or that the real one lacks, and can choose the wrong order."], "caution": "Some of these results are doubtful; see the notes after them.", "structure": {"cell": {"a": 5.644, "c": 10.812}, "sites": [["Ag", "2a", 0, 0, 0], ["Ag", "2c", 0, 0.5, 0.25], ["Mn", "2b", 0, 0, 0.5], ["Al", "2d", 0, 0.5, 0.75], ["S", "8g", 0.2157, 0.2568, 0.6285]], "relaxed_in": "r²SCAN", "before_relaxation": {"source": "a calculated one from the Alexandria database", "space_group": "I-4", "cell": {"a": 5.655, "c": 10.866}, "sites": [["Ag", "2a", 0, 0, 0], ["Ag", "2c", 0, 0.5, 0.25], ["Mn", "2b", 0, 0, 0.5], ["Al", "2d", 0, 0.5, 0.75], ["S", "8g", 0.2125, 0.2538, 0.627]]}}, "values": {"formation_energy_eV_per_atom": -0.722, "energy_above_hull_meV_per_atom": 47, "cohesive_energy_eV_per_atom": 3.77, "band_gap_eV": 0.0, "states_at_fermi_level_per_eV_per_atom": 0.44, "unenhanced_sommerfeld_coefficient_mJ_per_K2_per_mol_of_atoms": 1.05, "density_g_per_cm3": 4.11, "volume_Å3_per_atom": 21.52, "magnetic_order": "ferromagnetic", "kind_of_order_is_decided_in_this_method": true, "net_moment_μB_per_formula_unit": 4.0, "dimensions_of_bonding": 3, "is_polar": false, "nearest_neighbours_Å": {"Al–S": 2.26, "Mn–S": 2.35, "Ag–S": 2.53}, "neighbours": {"Ag1": "4 S at 2.53 Å [AgS₄ tetrahedron]", "Ag2": "4 S at 2.53 Å [AgS₄ tetrahedron, angles 106 to 117°]", "Mn": "4 S at 2.35 Å [MnS₄ tetrahedron]", "Al": "4 S at 2.26 Å [AlS₄ tetrahedron]", "S": "1 Al at 2.26 Å, 1 Mn at 2.35 Å and 2 Ag at 2.53 Å"}, "shortest_distances_of_other_pairs_Å": {"Ag–Ag": 3.91, "Ag–Mn": 3.91, "Ag–Al": 3.91, "Mn–Al": 3.91}, "lowest_mixture_of_other_formulas": [{"formula": "AgAlS2", "space_group": "I-42d", "share_of_atoms": 0.5, "formation_energy_eV_per_atom": -0.913, "structure_is_from": "the Materials Project"}, {"formula": "AgMn2S4", "space_group": "Fd-3m", "share_of_atoms": 0.292, "formation_energy_eV_per_atom": -0.697, "structure_is_by_analogy": true}, {"formula": "Ag2S", "space_group": "Cmcm", "share_of_atoms": 0.125, "formation_energy_eV_per_atom": -0.125, "structure_is_from": "the Materials Project"}, {"formula": "MnS", "space_group": "F-43m", "share_of_atoms": 0.083, "formation_energy_eV_per_atom": -1.12, "structure_is_from": "the Materials Project"}], "energy_above_that_mixture_meV_per_atom": 47}, "notes_on_the_results": {"notes": ["Through its 4 S, each Ag shares corners with 4 Ag (Ag–S–Ag 101°), 4 Mn and 4 Al. Through its 4 S, Mn shares corners with 8 Ag and 4 Al. Through its 4 S, Al shares corners with 8 Ag and 4 Mn.", "The formation energy is relative to fcc Ag, antiferromagnetic δ-Mn (lower in r²SCAN than its usual form), fcc Al and orthorhombic S₈.", "The MnS in the mixture lies 45 meV per atom below its usual form, which is in space group Fm-3m (COD 9008675).", "The Mn ions lie on a symmetry axis and, by a rough count from the net moment, may have their d level partly filled. Uniform strains that split it led to no clearly lower state, but no run started from a Jahn–Teller distortion that alternates from ion to ion. So r²SCAN could have missed a gap that needs such a distortion, or an order of the orbitals or charges."]}, "run_times": {"relaxation_and_ground_state": ["The learned potential PET-OMat, first guess at the structure, which DFT may not use (8 atoms): 9 s on 4 vCPUs (AMD EPYC).", "r²SCAN single point, 6 runs (8 atoms, spin-polarised): from 9 s (75 k-points, light settings) to 18 s (256 k-points, light settings) on 4 vCPUs (AMD EPYC), summing to 80 s.", "r²SCAN single point, 7 runs (spin-polarised): from 10 s (16 atoms, 100 k-points, light settings) to 93 s (32 atoms, 128 k-points, light settings) on 16 vCPUs (AMD EPYC), summing to 4.0 min.", "r²SCAN relaxation, 2 runs (spin-polarised, 5 steps): 16 s (8 atoms, 245 k-points) and 37 s (16 atoms, 128 k-points) on 16 vCPUs (AMD EPYC).", "r²SCAN single point with band energies, 3 runs (8 atoms, 600 k-points, spin-polarised): from 14 s (bands at 33 k-points) to 23 s (bands at 168 k-points) on 16 vCPUs (AMD EPYC), summing to 58 s.", "Together these used 99 vCPU-minutes."]}}